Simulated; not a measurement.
{"formula": "NaSb5O8", "space_group": "P-1", "property": "elastic stiffness", "method": {"name": "r²SCAN, from the stresses under strains of about 1% with the atoms relaxed, at 0 K", "program": "dft", "known_error": "In our tests of r²SCAN on semiconductors and insulators without moments, the bulk modulus was typically 6% from the measured one (167 crystals), and the shear modulus 4%, mostly too high (57)."}, "notes": ["The constants are the independent ones, in Voigt's notation, with x along a and y in the plane of a and b.", "The first three moduli are a polycrystal's, as Hill's means of Reuss's and Voigt's bounds, and they give the sound speeds and the Debye temperature. The hydrostatic bulk modulus is a single crystal's, in the limit of zero pressure. The minimum conductivity is Cahill's estimate of what vibrations alone would carry in the same solid fully disordered, at high temperature, and isn't the crystal's.", "An elastically stable crystal can still have unstable vibrations.", "The values leave out spin–orbit coupling.", "The remaining notes are on the crystal's structure and ground state.", "The gap in r²SCAN is typically 20 to 30% too narrow, by our tests."], "caution": "Some of these results are doubtful; see the notes after them.", "structure": {"cell": {"a": 7.274, "b": 7.371, "c": 9.759, "alpha": 74.65, "beta": 73.89, "gamma": 86.58}, "sites": [["Na", "2i", 0.2447, 0.4378, 0.4645], ["Sb", "2i", 0.0369, 0.3949, 0.1645], ["Sb", "2i", 0.0366, 0.8184, 0.2261], ["Sb", "2i", 0.2425, 0.9401, 0.474], ["Sb", "2i", 0.3998, 0.2394, 0.8259], ["Sb", "2i", 0.4784, 0.6949, 0.8401], ["O", "2i", 0.0055, 0.8888, 0.4214], ["O", "2i", 0.041, 0.5485, 0.3167], ["O", "2i", 0.0529, 0.3618, 0.9383], ["O", "2i", 0.2525, 0.1912, 0.6986], ["O", "2i", 0.3091, 0.1898, 0.3365], ["O", "2i", 0.3217, 0.4537, 0.0749], ["O", "2i", 0.3541, 0.7986, 0.3143], ["O", "2i", 0.4387, 0.5142, 0.7337]], "relaxed_in": "r²SCAN", "starting_structure": "a measured one from the Crystallography Open Database"}, "values": {"bulk_modulus_GPa": 23.6, "shear_modulus_GPa": 16.2, "young_modulus_GPa": 39.5, "poisson_ratio": 0.22, "elastically_stable": true, "elastic_constants_GPa": {"C11": 56.0, "C12": 12.6, "C13": 11.0, "C22": 54.2, "C23": 23.4, "C33": 47.8, "C44": 25.4, "C55": 14.4, "C66": 17.3, "C14": 2.0, "C15": 4.6, "C16": 15.3, "C24": 13.4, "C25": 2.4, "C26": 5.1, "C34": 8.0, "C35": -8.9, "C36": 5.5, "C45": -0.1, "C46": -4.4, "C56": 1.1}, "density_g_per_cm3": 5.21, "hydrostatic_bulk_modulus_GPa": 19.2, "bulk_modulus_bounds_GPa": [19.2, 28.0], "shear_modulus_bounds_GPa": [13.5, 18.8], "universal_anisotropy_index": 2.4, "bulk_over_shear_modulus": 1.46, "young_moduli_along_x_y_z_GPa": [39.1, 35.2, 28.9], "linear_compressibilities_along_x_y_z_per_TPa": [20.8, 14.2, 17.2], "longitudinal_sound_speed_km_per_s": 2.95, "transverse_sound_speed_km_per_s": 1.76, "mean_sound_speed_km_per_s": 1.95, "debye_temperature_K": 224, "minimum_lattice_thermal_conductivity_W_per_m_K": 0.54}, "measured": ["Measured: density 5.36 g/cm³."], "ground_state": {"method": "r²SCAN", "program": "dft", "energy_above_hull_meV_per_atom": 0, "magnetic_order": "none"}, "notes_on_the_results": {"notes": ["The crystal is so anisotropic that its polycrystal's moduli are only a rough guide."]}, "run_times": {"this_property": ["r²SCAN relaxation in a fixed cell for the elastic constants, 13 runs (28 atoms, 48 k-points): from 28 s (4 steps) to 73 s (8 steps) on 16 vCPUs (AMD EPYC), summing to 11 min."]}}